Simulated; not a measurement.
{"formula": "YAgO2", "space_group": "Pnma", "property": "orbital make-up of the electronic states", "method": {"name": "r²SCAN, with Löwdin's projections of the states", "program": "our DFT code", "known_error": "In our tests on 61 crystals, our DFT code and VASP agreed within 0.05 eV on a centre and 1 point on a share nine times in ten, but another choice of orbitals often changes a share by 10 to 60% of itself, and typically moves a centre by 0.1 eV, or by 0.3 for an early metal's d and 0.7 for a metal's p."}, "notes": ["Our DFT code projects the states on free atoms' orbitals, made orthogonal by Löwdin's method, and our own script averages over energy, so counts and shares are approximate.", "A shell's centre is the mean energy of the middle 80% of its filled states, over all its element's atoms, and its marks are the means around their 10% and 90% points. Its count includes its share of the bonds, so a formally empty shell has one too.", "What a shell has below the lowest energy that is counted, as in the 2s bands of N, O and F, is left out, so its count can be short.", "Energies are from the valence-band top, and states are counted down to −12 eV. A shell may have gaps between its marks, so its centre is a mean and needn't be a level. Weight in a distant band can pull a mark far out, and the centre too.", "The shares of the highest filled and the lowest empty state are means over any states that are degenerate with them. Those within 0.3 eV can differ, since a flatter band nearby can outweigh that state.", "The d shell of Y is wide enough to take in part of the neighbours' states, so its weight in the filled states can be too high.", "The remaining notes are on the crystal's structure and ground state.", "r²SCAN puts Cu's and Ag's filled d levels too high, so such a compound's gap is typically 0.8 to 1.5 eV too narrow, and can close."], "caution": "Some of these results are doubtful; see the notes after them.", "values": {"filled_shells": {"Ag 4d": {"electrons_per_atom": 9.7, "centre_eV": -3.28, "lower_mark_eV": -4.7, "upper_mark_eV": -1.3}, "Y 4d": {"electrons_per_atom": 1.2, "centre_eV": -3.32, "lower_mark_eV": -4.9, "upper_mark_eV": -1.5}, "O 2p": {"electrons_per_atom": 5.0, "centre_eV": -2.79, "lower_mark_eV": -4.8, "upper_mark_eV": -1.1}}, "shares_within_0.3_eV_of_the_valence_band_top_percent": {"O 2p": 52, "Ag 4d": 35, "Y 4d": 3, "the rest": 11}, "shares_within_0.3_eV_of_the_conduction_band_bottom_percent": {"O 2p": 25, "Ag 4d": 18, "Y 4d": 2, "the rest": 56}, "shares_of_the_highest_filled_state_percent": {"O 2p": 54, "Ag 4d": 31, "Y 4d": 3, "the rest": 12}, "shares_of_the_lowest_empty_state_percent": {"O 2p": 22, "Ag 4d": 21, "Y 4d": 1, "the rest": 56}}, "structure": {"cell": {"a": 11.474, "b": 3.489, "c": 5.882}, "sites": [["Ag", "4c", 0.096, 0.25, 0.0034], ["Y", "4c", 0.3615, 0.25, 0.0006], ["O", "4c", 0.0437, 0.25, 0.6627], ["O", "4c", 0.214, 0.25, 0.2825]], "relaxed_in": "r²SCAN", "starting_structure": "a calculated one from the Open Quantum Materials Database"}, "ground_state": {"method": "r²SCAN", "program": "our DFT code", "energy_above_hull_meV_per_atom": 57, "magnetic_order": "none"}, "notes_on_the_results": {"notes": ["The rest of the states lies in shells that aren't named, such as most elements' outer s, or in no orbital, as between the atoms. At the conduction-band bottom it is so large that the named shells are a poor description. Most metals' empty p shells aren't projected on, so their neighbours' counts and shares take in part of that weight.", "The remaining notes are on the crystal's structure and ground state.", "The crystal's relaxation began in space group P2_12_12_1 with 16 atoms in the primitive cell, and ended within 0.03 Å of the higher symmetry of space group Pnma.", "The crystal lies 57 meV per atom above another structure of this formula, one from the Materials Project in space group P6_3/mmc."]}, "run_times": {"this_property": ["Our DFT code, r²SCAN single point with density of states (16 atoms, 105 k-points, 800-point k-mesh for the density of states): 23 s on 16 vCPUs (AMD EPYC)."]}}